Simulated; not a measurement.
{"formula": "Ta2Cr4Zn3N3", "space_group": "C2/c", "property": "relaxed structure and formation energy", "method": {"name": "r²SCAN", "program": "dft", "known_error": "On magnetic metals in our tests, it missed measured formation enthalpies by 0.08 eV per atom and volumes by 2% on average. Its competing phases and elements may have used any of our builds. Put on one zero, their energies agreed within 0.13 meV per atom in nine of ten, but about one magnetic run in fifty ended in another state."}, "notes": ["A learned potential took the relaxation's first steps, and DFT finished it. No distortion of lower symmetry was looked for, except any that an order of spins or orbitals brings, so the crystal may be unstable against one.", "The values with spin–orbit coupling rest on a further run, with no atom moved and the spins started along c. All the others leave it out.", "The hull is built from a list of measured and predicted phases of these elements, in the same method. Most of those were relaxed by a learned potential and then loosely by DFT, which in a few left the potential's cell as it was.", "In our tests the cohesive energies of 22 transition metals missed by 0.4 eV per atom on average, and a compound carries its elements' errors in proportion.", "The states at the Fermi level are averaged over about 0.1 eV.", "A label such as Cr1 counts that element's sites, in the structure's order.", "Our list of phases has no other structure of this formula, so none was compared.", "r²SCAN can give a metal moments that are too large, or that the real one lacks, and can choose the wrong order.", "r²SCAN puts the magnetic metals Cr, Fe and Co too low in energy beside many of their compounds, so this crystal's energy above the hull may be too high."], "structure": {"cell": {"a": 8.673, "b": 5.014, "c": 13.117, "beta": 102.78}, "sites": [["Ta", "8f", 0.0432, 0.0837, 0.8795], ["Cr", "8f", 0.1091, 0.4197, 0.0783], ["Cr", "8f", 0.2227, 0.4146, 0.4216], ["Zn", "4e", 0, 0.4307, 0.25], ["Zn", "8f", 0.2425, 0.1593, 0.2492], ["N", "4c", 0.25, 0.25, 0], ["N", "8f", 0.0784, 0.2352, 0.4999]], "relaxed_in": "r²SCAN", "before_relaxation": {"source": "a calculated one from the Open Quantum Materials Database", "space_group": "C2/c", "cell": {"a": 8.732, "b": 5.049, "c": 12.906, "beta": 103.42}, "sites": [["Ta", "8f", 0.048, 0.0872, 0.8857], ["Cr", "8f", 0.1086, 0.4261, 0.0741], ["Cr", "8f", 0.2204, 0.4112, 0.4262], ["Zn", "4e", 0, 0.432, 0.25], ["Zn", "8f", 0.2402, 0.1553, 0.2486], ["N", "4c", 0.25, 0.25, 0], ["N", "8f", 0.0777, 0.2334, 0.5]]}}, "values": {"formation_energy_eV_per_atom": -0.476, "energy_above_hull_meV_per_atom": 163, "cohesive_energy_eV_per_atom": 4.53, "band_gap_eV": 0.0, "states_at_fermi_level_per_eV_per_atom": 0.37, "unenhanced_sommerfeld_coefficient_mJ_per_K2_per_mol_of_atoms": 0.88, "density_g_per_cm3": 9.65, "volume_Å3_per_atom": 11.59, "magnetic_order": "antiferromagnetic", "kind_of_order_is_decided_in_this_method": true, "net_moment_μB_per_formula_unit": 0.0, "formation_energy_with_spin_orbit_eV_per_atom": -0.474, "band_gap_with_spin_orbit_eV": 0.0, "states_at_fermi_level_with_spin_orbit_per_eV_per_atom": 0.38, "dimensions_of_bonding": 3, "is_polar": false, "nearest_neighbours_Å": {"Cr–N": 1.95, "Ta–N": 2.22, "Zn–Zn": 2.51}, "neighbours": {"Ta": "3 N (2 at 2.22 and 1 at 2.27 Å), 8 Cr at 2.93 to 3.05 Å, 6 Zn at 2.94 to 3.07 Å and 2 Ta at 3.31 and 3.51 Å", "Cr1 and Cr2": "3 N at 1.95 to 2.00 Å, 5 Cr at 2.59 to 2.92 Å, 3 Zn at 2.62 to 2.64 Å and 4 Ta at 2.93 to 3.05 Å", "Zn1 and Zn2": "4 Zn at 2.51 Å, 4 Cr at 2.62 to 2.64 Å and 4 Ta at 2.94 to 3.07 Å", "N1 and N2": "4 Cr at 1.95 to 2.00 Å and 2 Ta at 2.22 to 2.27 Å [NCr₄Ta₂ octahedron, angles 81 to 104°]"}, "lowest_mixture_of_other_formulas": [{"formula": "CrZn2", "space_group": "P6_3/mmc", "share_of_atoms": 0.375, "formation_energy_eV_per_atom": -0.114, "structure_is_by_analogy": true}, {"formula": "TaN", "space_group": "P-62m", "share_of_atoms": 0.333, "formation_energy_eV_per_atom": -1.359, "structure_is_from": "the Materials Project"}, {"formula": "CrN", "space_group": "Fm-3m", "share_of_atoms": 0.167, "formation_energy_eV_per_atom": -0.862, "structure_is_from": "the Materials Project"}, {"formula": "Cr", "share_of_atoms": 0.125}], "energy_above_that_mixture_meV_per_atom": 163}, "notes_on_the_results": {"notes": ["Through its 3 N, Ta shares edges with 1 Ta and 2 Cr, and corners with 1 Ta (Ta–N–Ta 180°) and 8 Cr. Through its 3 N, each Cr shares edges with 1 Ta and 2 Cr, and corners with 4 Ta and 5 Cr (Cr–N–Cr 93 to 180°). That count leaves out Zn.", "The formation energy is relative to bcc Ta, antiferromagnetic bcc Cr, hcp Zn and N₂ molecules."]}, "run_times": {"relaxation_and_ground_state": ["The learned potential PET-OMat, first guess at the structure, which DFT may not use (24 atoms): 10 s on 4 vCPUs (AMD EPYC).", "r²SCAN single point (24 atoms, 36 k-points, spin-polarised): 55 s on 4 vCPUs (Intel Xeon).", "r²SCAN single point, 70 runs: from 17 s (24 atoms, 192 k-points, spin-polarised, light settings) to 5.6 min (48 atoms, 80 k-points, spin-polarised, light settings) on 16 vCPUs (Intel Xeon), summing to 82 min.", "r²SCAN relaxation, 9 runs (spin-polarised): from 67 s (24 atoms, 160 k-points, 6 steps) to 9.5 min (24 atoms, 160 k-points, 7 steps) on 16 vCPUs (Intel Xeon), summing to 31 min.", "r²SCAN single point with band energies (24 atoms, 363 k-points, bands at 233 k-points, spin-polarised): 10 min on 16 vCPUs (Intel Xeon).", "r²SCAN single point with density of states (24 atoms, 72 k-points, 576-point k-mesh for the density of states, spin-polarised): 2.9 min on 16 vCPUs (Intel Xeon).", "r²SCAN+SOC single point with density of states (24 atoms, 72 k-points, 576-point k-mesh for the density of states): 3.9 min on 16 vCPUs (Intel Xeon).", "Together these used 35 vCPU-hours."]}}